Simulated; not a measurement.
{"formula": "Sr3Al2O6", "space_group": "I4/mmm", "property": "quasiparticle band gap", "method": {"name": "G₀W₀ from r²SCAN, without phonons or spin–orbit coupling, but for the values that name the coupling", "program": "dft", "known_error": "In our tests on 25 oxides such as SnO₂, CaO and LaAlO₃, G₀W₀ from r²SCAN missed 12 measured band gaps by 0.4 eV on average, either way, and lay 0.3 above 13 edges of absorption."}, "notes": ["For the gap with spin–orbit coupling, each band edge is moved as the coupling moves it in r²SCAN.", "Excitons absorb light below this gap: by some tens of meV in a covalent semiconductor, by up to several tenths of an eV in an oxide, and by 1 to 4 eV where molecular ions or separate groups, such as NO₂⁻ or VO₄³⁻, hold them.", "The DFT code gives the quasiparticle levels, and our own scripts extrapolate them in plane waves and k-points and interpolate them onto a denser mesh of k-points.", "Coordinates of k are in the reciprocal axes of the conventional cell."], "structure": {"cell": {"a": 3.75, "c": 20.174}, "sites": [["Sr", "2a", 0, 0, 0], ["Sr", "4e", 0, 0, 0.1826], ["Al", "4e", 0, 0, 0.396], ["O", "4e", 0, 0, 0.307], ["O", "8g", 0, 0.5, 0.0858]], "relaxed_in": "r²SCAN", "starting_structure": "a calculated one from the Alexandria database"}, "values": {"band_gap_eV": 4.54, "gap_type": "indirect", "valence_top_at": "zone-boundary point k = (0.5, 0.5, 0)", "conduction_bottom_at": "Γ", "least_direct_gap_eV": 4.74, "least_direct_gap_at": "zone-boundary point k = (0.5, 0.5, 0)", "numerical_error_eV": 0.11, "quasiparticle_weight_at_valence_top": 0.79, "quasiparticle_weight_at_conduction_bottom": 0.84, "gap_between_the_same_states_in_r²SCAN_eV": 2.64, "gap_between_the_same_states_with_bare_exchange_eV": 11.8, "band_gap_with_spin_orbit_eV": 4.54, "least_direct_gap_with_spin_orbit_eV": 4.74}, "measured": ["Measured on Sr3Al2O6 (Pa-3): band gap 6.3 eV."], "ground_state": {"method": "r²SCAN", "program": "dft", "energy_above_hull_meV_per_atom": 43, "band_gap_eV": 2.64, "magnetic_order": "none"}, "notes_on_the_results": {"notes": ["On 72 k-points, with the screening and the empty bands cut off at 100 eV, G₀W₀'s gap is an unconverged 3.91 eV. Extrapolating the mesh, from 36 and 72 points, changes that by −0.01 eV. Extrapolating the basis, by runs with harder PAW files and cutoffs of up to 260 eV on a coarser mesh, and by a remainder that is fitted to higher cutoffs in small cells, changes it by +0.64 eV. The numerical error is about ±0.11 eV, mostly from the basis.", "Spin–orbit coupling changes r²SCAN's gap by under 0.02 eV."]}, "run_times": {"this_property": ["G₀W₀@r²SCAN quasiparticle energies with their ground state, 6 runs (11 atoms): from 10 s (9 k-points, 358 bands, 100 eV screening cutoff) to 59 s (9 k-points, 1,394 bands, 260 eV screening cutoff) on 4 vCPUs (AMD EPYC), summing to 2.8 min.", "r²SCAN single point with band energies (11 atoms, 72 k-points, bands at 10 k-points): 3 s on 4 vCPUs (Intel Xeon 6975P-C).", "r²SCAN+SOC single point with band energies (11 atoms, 72 k-points, with a search for the band edges over many further k-points): 10 s on 4 vCPUs (Intel Xeon 6975P-C).", "Together these used 12 vCPU-minutes."]}}